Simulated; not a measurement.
{"formula": "SrLaCoO4", "space_group": "I4mm", "property": "band gap", "method": {"name": "HSE06, without phonons or spin–orbit coupling, but for the values that name the coupling", "program": "dft", "known_error": "In our tests on eight compounds of Cr, Fe, Co or Ni without moments, HSE06's gap was always wider than the measured one, by 0.5 to 2.3 eV, about as much as it lay above plain r²SCAN's."}, "notes": ["If this gap lies between the filled and the empty d levels of Co, HSE06 may overstate it, since in pyrite it sets such levels over 1 eV farther apart than GW does (Zhang and Jiang, 2021, Front. Chem. 9, 747972).", "HSE06's band edges were sought on its k-mesh, at points where the ground state's bands lie at or near their edges, and where its own levels pointed to a narrower gap. So a place that symmetry doesn't fix is usually taken from those bands, and is only rough.", "Coordinates of k are in the reciprocal axes of the conventional cell."], "structure": {"cell": {"a": 3.801, "c": 12.308}, "sites": [["Sr", "2a", 0, 0, 0], ["La", "2a", 0, 0, 0.2796], ["Co", "2a", 0, 0, 0.6351], ["O", "2a", 0, 0, 0.4755], ["O", "2a", 0, 0, 0.7988], ["O", "4b", 0, 0.5, 0.1454]], "relaxed_in": "r²SCAN+U (U = 2.3 eV on Co)", "starting_structure": "a calculated one from the Materials Project"}, "values": {"band_gap_eV": 2.72, "gap_type": "indirect", "valence_top_at": "near k = (0.44, 0.44, 0.5)", "conduction_bottom_at": "Γ", "least_direct_gap_eV": 2.98, "least_direct_gap_at": "zone-boundary point k = (0, 0, 1)", "band_gap_with_spin_orbit_eV": 2.71}, "ground_state": {"method": "r²SCAN+U", "program": "dft", "energy_above_hull_meV_per_atom": 6, "band_gap_eV": 1.45, "magnetic_order": "none"}, "notes_on_the_results": {"notes": ["The gap with spin–orbit coupling is HSE06's, less the 0.01 eV that the coupling takes from the gap in r²SCAN on this structure.", "The remaining notes are on the crystal's structure and ground state.", "The crystal's relaxation began in space group Aea2 with 14 atoms in the primitive cell, and ended within 0.03 Å of the higher symmetry of space group I4mm.", "The crystal lies 6 meV per atom above another structure of this formula, one from our own calculations in space group C2/m."]}, "run_times": {"this_property": ["HSE06 single point with band energies (7 atoms, 192 k-points, bands at 6 k-points): 39 s on 16 vCPUs (AMD EPYC).", "r²SCAN single point, 3 runs: from 10 s (7 atoms, 400 k-points) to 18 s (14 atoms, 200 k-points) on 4 vCPUs (AMD EPYC), summing to 41 s.", "r²SCAN single point with band energies, 2 runs (7 atoms, 243 k-points): 8 s (bands at 18 k-points) and 12 s (bands at 128 k-points) on 4 vCPUs (AMD EPYC).", "r²SCAN+SOC single point with band energies (7 atoms, 147 k-points, with a search for the band edges over many further k-points): 19 s on 16 vCPUs (AMD EPYC).", "Together these used 20 vCPU-minutes.", "Of these, the runs added for a hybrid functional (methods run: HSE06) used 10 vCPU-minutes.", "Of these, the runs added for a study of the band edges with spin–orbit coupling (methods run: r²SCAN, r²SCAN+SOC) used 9.1 vCPU-minutes.", "A calculation may also rest on runs that weren't added for it."]}}